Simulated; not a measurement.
{"formula": "SrCoN3", "space_group": "C2/m", "property": "magnetocrystalline anisotropy and orbital moments", "method": {"name": "r²SCAN with spin–orbit coupling, by second variation with a local stand-in for r²SCAN's exchange–correlation kernel in the spins' response", "program": "dft", "known_error": "Our tests hardly cover such a crystal, and so don't give its error."}, "notes": ["Orbital moments are means over a site's atoms, within atomic spheres, in second variation, and positive where parallel to the atom's spin.", "The finest k-mesh has 480 points, with 182 empty bands and a smearing of 0.05 eV.", "The anisotropy is for 0 K, and includes the dipolar energy. We haven't tested the orbital moments against measurements.", "An element's sites are numbered as they come in the structure.", "The remaining notes are on the crystal's structure and ground state.", "r²SCAN can choose the wrong magnetic order, or give one to a crystal that really has none."], "caution": "Some of these results are doubtful; see the notes after them.", "structure": {"cell": {"a": 11.33, "b": 4.002, "c": 7.525, "beta": 103.29}, "sites": [["Sr", "4i", 0.1776, 0, 0.2886], ["Co", "4i", 0.4613, 0, 0.3533], ["N", "4i", 0.3534, 0, 0.971], ["N", "4i", 0.3786, 0, 0.5331], ["N", "4i", 0.3968, 0, 0.127]], "relaxed_in": "r²SCAN", "starting_structure": "a calculated one from the Alexandria database"}, "values": {"anisotropy_constant_MJ_per_m3": 0.078, "anisotropy_energy_meV_per_magnetic_atom": 0.04, "easy_axis": "[1 0.02 −0.63]", "hard_axis": "[0.39 −0.01 1]", "direction_is_clear_of_the_known_error": false, "orbital_moments_μB": {"spins along [1 0.02 −0.63]": {"Co": 0.027}, "spins along b": {"Co": 0.021}}}, "ground_state": {"method": "r²SCAN", "program": "dft", "energy_above_hull_meV_per_atom": 0, "magnetic_order": "antiferromagnetic"}, "notes_on_the_results": {"notes": ["In the calculated order, spins are opposed in all of the Co–Co pairs at 2.18 Å. The real crystal's pattern can be another.", "These values may be far off, even in sign, since it is an insulator whose Co has 4 of one spin's d orbitals, and 1 of the other's, over 80% full.", "Spin–orbit coupling is added to the collinear state by second variation. In r²SCAN the spin moments within atomic spheres are Co ±1.11, N1 ±0.08 μB. Without spin–orbit coupling, and on a rough k-mesh, the gap is about 0.5 eV.", "The easiest direction comes out as [1 0.02 −0.63]. Spins along b cost 0.040 meV per magnetic atom more, and along [0.39 −0.01 1], the hardest, 0.124. The barrier between the first two is K = 0.078 MJ/m³. K is less than semilocal functionals usually miss by in an insulator, so which direction is easier isn't settled. The order has less symmetry than the crystal, and this is for the domain whose spins are reversed by the shortest step along [110] and kept by that along [1 −1 0].", "In meV per magnetic atom, the energy along b less that along [1 0.02 −0.63] is made of +0.0390 from spin–orbit coupling in second variation and +0.0013 from the dipolar fields of every atom's moment, an anion's too (without a sample's shape). Half the change in each element's spin–orbit energy is Sr +0.0024, Co +0.0361, N −0.0008. That splits what two elements cause together equally between them, and would add up to the first part if second order were exact.", "The DFT code's own check of how the spins respond is poor here, so second variation may be far off a self-consistent result.", "The remaining notes are on the crystal's structure and ground state.", "Without a U, the gap in r²SCAN of a compound with moments on an open d shell can be several times too narrow."]}, "run_times": {"this_property": ["r²SCAN single point with force-theorem magnetic anisotropy, 2 runs (20 atoms, 60 k-points, spin-polarised): 61 s and 4.7 min (480-point k-mesh for the non-self-consistent bands) on 16 vCPUs (AMD EPYC).", "pymatgen, Ewald sums of magnetic dipoles: 1 s on 4 vCPUs (Intel Xeon).", "Together these used 91 vCPU-minutes."]}}